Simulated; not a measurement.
{"formula": "FeGeMoO6", "space_group": "P4_2nm", "property": "electric field gradients and quadrupole couplings", "method": {"name": "r²SCAN+U (U = 2.5 eV on Fe and 2.7 eV on Mo)", "program": "dft", "known_error": "In our tests on 74 crystals, none a known magnet or with a U, 83 quadrupole couplings lay typically 10% from the measured ones, but small ones can be far off, and in four salts with nearly degenerate d orbitals Fe's Mössbauer splittings were mostly 1.6 to 3 times too large."}, "notes": ["The gradients are for atoms at rest. Vzz is the tensor's principal value of largest size. A coupling is the size of eQVzz/h, for the isotope's tabulated quadrupole moment Q (Stone, IAEA, INDC(NDS)-0833, 2021). A site's number counts its element's sites in the structure's order.", "The gradients are those of the magnetic state, whose order, uneven filling of the orbitals or slight distortion can give a site a gradient or an asymmetry that the structure's symmetry forbids. Where it makes a site's atoms differ, the largest is given. An NQR line leaves out the hyperfine field of that order, which would split it.", "The remaining notes are on the crystal's structure and ground state.", "The gap in r²SCAN+U may be too narrow, but a U on Mo or W can also open a gap in a crystal that is really a metal.", "r²SCAN+U can choose the wrong magnetic order, or give one to a crystal that really has none."], "caution": "Some of these results are doubtful; see the notes after them.", "values": {"sites": {"Fe": {"Vzz_1e21_V_per_m2": -3.33, "asymmetry": 0.62}, "Ge": {"Vzz_1e21_V_per_m2": 2.61, "asymmetry": 0.75, "isotope": "73Ge", "quadrupole_coupling_size_MHz": 12.4, "highest_NQR_line_MHz": 1.96}, "Mo": {"Vzz_1e21_V_per_m2": 8.99, "asymmetry": 0.75, "isotope": "95Mo", "quadrupole_coupling_size_MHz": 4.78, "highest_NQR_line_MHz": 1.32}, "O1": {"Vzz_1e21_V_per_m2": -5.04, "asymmetry": 0.76, "Vzz_axis": "at right angles to c", "isotope": "17O", "quadrupole_coupling_size_MHz": 3.12, "highest_NQR_line_MHz": 0.859}, "O2": {"Vzz_1e21_V_per_m2": -5.78, "asymmetry": 0.79, "Vzz_axis": "at right angles to c", "isotope": "17O", "quadrupole_coupling_size_MHz": 3.58, "highest_NQR_line_MHz": 0.979}, "O3": {"Vzz_1e21_V_per_m2": 6.99, "asymmetry": 0.9, "Vzz_axis": "at right angles to c (towards a neighbouring Ge)", "isotope": "17O", "quadrupole_coupling_size_MHz": 4.33, "highest_NQR_line_MHz": 1.16}}}, "structure": {"cell": {"a": 4.528, "c": 9.044}, "sites": [["Fe", "2a", 0, 0, 0], ["Ge", "2a", 0, 0, 0.3373], ["Mo", "2a", 0, 0, 0.6698], ["O", "4c", 0.1897, 0.1897, 0.4991], ["O", "4c", 0.1987, 0.1987, 0.1801], ["O", "4c", 0.2066, 0.2066, 0.836]], "relaxed_in": "r²SCAN+U (U = 2.5 eV on Fe and 2.7 eV on Mo)", "starting_structure": "a calculated one from the Alexandria database"}, "ground_state": {"method": "r²SCAN+U", "program": "dft", "energy_above_hull_meV_per_atom": 13, "magnetic_order": "antiferromagnetic"}, "notes_on_the_results": {"notes": ["By Löwdin's projections, O1's p orbital along the axis of Vzz holds 1.74 electrons, and the two across it 1.64 each on average; O2's p orbital along the axis of Vzz holds 1.75 electrons, and the two across it 1.63 each on average; O3's p orbital along the axis of Vzz holds 1.57 electrons, and the two across it 1.74 each on average. These counts move charge from anions to cations, so they compare only between sites with like neighbours, and to about 0.03 electron. In our tests an imbalance of under 0.2 electron followed the gradient poorly.", "Where the asymmetry is near 1, Vzz's sign and axis say little.", "The remaining notes are on the crystal's structure and ground state.", "The electrons with a U may settle in several states, and this is the lowest that a search found in this cell."]}, "run_times": {"this_property": ["r²SCAN+U single point with electric field gradients (36 atoms, 100 k-points, spin-polarised): 31 s on 16 vCPUs (AMD EPYC).", "r²SCAN+U single point (36 atoms, 100 k-points, spin-polarised): 43 s on 16 vCPUs (AMD EPYC).", "Together these used 20 vCPU-minutes."]}}